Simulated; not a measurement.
{"property": "migration barrier of a dopant or an impurity", "host": "InGaZnO4", "host_structure": "ordered crystalline", "guest": "F", "defect": "interstitial F", "charge": -1, "unpaired_electrons": 0, "choice_of_charge": "A rough first look in r²SCAN tried the charges +1 and −1. This one was taken as the lowest of those over part of the gap. It needn't be the stable one at a given Fermi level.", "definition": "The highest point of the lowest path that was found on which the guest can travel without end in at least one direction, counted from the defect's lowest form (a form is a relaxed local minimum), at a fixed charge and spin. As for diffusion in equilibrium, the path needn't pass through that form, though a guest that starts there has to get out of it first. The guest may take a host atom's site while that atom stays beside it (within 3.3 Å for the lowest form, unless the path has a lower one, and about 4.6 Å on the way, or 0.3 Å more in the larger cell). It leaves out the energy to form the defect, and any trapping at others.", "method": "Plane-wave PAW DFT in our DFT code, on the host's r²SCAN lattice, with the supercell fixed and all atoms free. Forms were relaxed from many starts and joined by climbing-image elastic bands, in r²SCAN at 420 eV, in 84 sites with one mean-value k-point. The search then went on from its low forms and hops in 252 sites with one mean-value k-point. In all it took 117 relaxations and 78 bands in r²SCAN. r²SCAN's barrier is from single points on the deciding structures, at 520 eV with 2×2×2 k-points. HSE06's adds to each of those the change from r²SCAN to HSE06 in the 84-site cell, where both relaxed the forms and the bands. HSE06 had no search of its own. The barrier has no spin polarisation. Single points at 420 eV, with the searches' k-points, then tested the lowest form and the highest saddle against r²SCAN's triplet and, if that lay under 2.5 eV above, against a start with opposite spins. Warnings about magnetism can come from those. A charged cell has a uniform background, and no correction, which would nearly cancel in a barrier. There is no zero-point, thermal, spin–orbit or added dispersion term.", "known_errors": "Against measured barriers of interstitials, r²SCAN missed 13 in covalent semiconductors, mostly silicon, by 0.11 eV on average (at worst 0.75 too low); 5 of H, Li and He in TiO₂, SnO₂ and In₂O₃ by 0.42 eV on average (at worst 1.15 too low); and 10 loosely measured ones, most in nitrides, by 0.43 eV on average (at worst 1.15 too low). HSE06 did about as well. None was of a halogen or in HfO₂, ZrO₂ or Al₂O₃, and a measured barrier can include trapping or be along a harder direction. The search can miss a lower form or path. A second one, with other random starts and twice the effort, moved 3 of 97 barriers by over 0.1 eV. VASP, on the same structures, came within 0.02 eV of 18 r²SCAN barriers of closed-shell defects in hosts with a gap, on average, and 0.11 at worst.", "migration_barrier_eV": {"r2SCAN": 0.99, "HSE06": 1.01}, "r2SCAN_barrier_is_for_travel": "along [0 1 0]", "directions": {"about": "These are r²SCAN's as relaxed, and those by extent count from form A. Directions and planes are in the conventional cell, and stand for their equivalents, which together may span more dimensions than one path does. All but the lowest had a lighter search, and so are upper bounds.", "r2SCAN_barriers_by_extent_of_travel_eV": {"along [0 1 0]": 0.99, "within the (0 0 1) plane": 1.22, "in all three dimensions": 2.54}}, "path": {"about": "Structures and energies here are r²SCAN's as relaxed, before the final single points, and energies count from form A. A letter stands for all of a form's copies by symmetry, and a hop may be taken either way. Up to five of the lowest forms are listed, with those on the path. Other atoms than those named may lie well off their sites.", "forms": {"A": {"r2SCAN_energy_eV": 0.0, "is": "F between the sites. Nearest to the guest are 1 Ga at 1.95 Å, 2 Zn at 2.01 Å and 6 O at 2.35 to 2.44 Å."}, "B": {"r2SCAN_energy_eV": 0.14, "is": "F between the sites. Nearest to the guest are 1 Ga at 2.03 Å, 2 Zn at 2.09 Å, 6 O at 2.28 to 2.46 Å, 2 Zn at 2.44 Å and at least 1 Ga at 2.48 Å."}, "C": {"r2SCAN_energy_eV": 0.2, "is": "F between the sites. Nearest to the guest are 2 Ga at 2.03 Å, 1 Zn at 2.05 Å and 6 O at 2.34 to 2.40 Å."}, "D": {"r2SCAN_energy_eV": 0.96, "is": "F 0.9 Å from a site of O, with a displaced O atom 2.3 Å from it. Nearest to the guest are 1 Ga at 1.82 Å and 2 Zn at 2.27 to 2.28 Å."}, "E": {"r2SCAN_energy_eV": 1.12, "is": "F between the sites, with a displaced O atom 2.5 Å from it. Nearest to the guest are 1 Zn at 1.90 Å and 1 Ga at 1.91 Å."}}, "hops": [{"hop": 1, "between": ["C", "D"], "largest_moves": "F by 1.8 Å and O by 1.5 Å", "r2SCAN_energies_along_it_eV": [0.2, 0.48, 0.79, 0.92, 0.99, 0.96], "is_the_highest": true}], "a_sequence_of_hops_that_repeats": [1, 1], "at_the_highest_saddle": "Nearest to the guest are 1 Ga at 1.81 Å and 1 Zn at 2.05 Å.", "r2SCAN_top_of_the_lowest_path_found_that_passes_through_A_as_relaxed_eV": 1.05}, "r2SCAN_as_relaxed_by_sites_in_the_supercell_eV": {"84": 0.89, "252": 0.99, "84, for the larger cell's form and saddle": 0.89}, "structures": {"about": "The cells are the host's r²SCAN ones. The atoms are those within 4.5 Å of the guest, in Å from it, as r²SCAN relaxed them. The saddle needn't lie beside the lowest form.", "space_group": "P2/m (10)", "conventional_cell_ang": [[5.758, 0.0, 0.0], [0.0, 3.296, 0.0], [-2.003, 0.0, 8.598]], "supercell_ang": [[7.76, 9.887, -8.598], [7.76, -9.887, -8.598], [-9.513, 9.887, -8.598]], "lowest_form": ["F 0.00 0.00 0.00", "Ga -1.83 0.00 -0.69", "Zn 0.96 -1.64 -0.65", "Zn 0.96 1.64 -0.65", "O -1.11 1.80 -1.01", "O -1.11 -1.80 -1.01", "O -2.04 0.00 1.28", "O 2.15 0.00 -1.09", "O 0.97 1.75 1.39", "O 0.97 -1.75 1.39", "In 1.90 0.00 2.31", "In -0.97 1.65 2.32", "In -0.97 -1.65 2.32", "O -1.89 0.00 -2.86", "O -0.02 0.00 3.46", "O 1.07 -1.65 -2.95", "O 1.07 1.65 -2.95", "Ga 2.03 0.00 -3.11", "Zn -0.93 1.70 -3.18", "Zn -0.93 -1.70 -3.18", "O -3.73 0.00 -1.02", "Ga -1.97 3.38 -0.69", "Ga -1.97 -3.38 -0.69", "Ga 3.93 0.00 -0.70", "O 2.00 -3.30 -1.01", "O 2.00 3.30 -1.01", "O -1.94 3.32 1.25", "O -1.94 -3.32 1.25", "O 3.86 0.00 1.24"], "highest_saddle": ["F 0.00 0.00 0.00", "Ga 1.65 0.57 -0.48", "Zn -1.64 -1.10 -0.53", "O 1.69 0.66 1.46", "O -1.81 0.63 -1.44", "O -1.62 -1.12 1.51", "In -0.51 0.56 2.38", "O 2.42 -1.11 -0.80", "O 1.16 0.60 -2.49", "Zn -1.61 2.26 -0.51", "O -0.50 -2.70 -0.87", "O -1.51 2.22 1.45", "Ga 1.35 -2.69 -0.57", "Ga -0.72 0.59 -2.97", "O 1.38 -2.68 1.37", "O 2.35 2.28 -0.78", "O -1.42 -1.22 -3.06", "In 2.38 -1.05 2.56", "O 0.43 -1.04 3.47", "In -0.57 -2.70 2.48", "O -3.63 -1.16 -0.77", "Zn 2.32 -1.01 -3.04", "O -0.50 3.84 -0.86", "O 1.36 -2.71 -2.70", "O 0.42 2.21 3.49", "Ga -0.48 -2.78 -3.05", "Ga 1.36 3.89 -0.56", "In 2.39 2.27 2.61", "O -1.41 2.41 -3.15", "O 1.39 3.88 1.38", "O -3.62 2.36 -0.75", "In -3.45 -1.06 2.52", "O -2.46 0.60 3.61", "Zn 2.31 2.20 -3.05", "Ga -4.33 0.60 -0.64"]}, "warnings_in_any_run_including_those_set_aside": {"cutoff_below_recommended": "The cutoff of 420 eV is below the recommended 500 eV.", "neb_end_point": "The first end point is at least 0.622 eV higher than another geometry on the same side of the energy maximum, so the barrier from this end point is underestimated.", "lost_moment": "An atom or the cell lost its initial magnetic moment."}, "run_times": ["a first look at one charge, with several r²SCAN relaxations side by side, in our DFT code (85 atoms): 157 s on 16 vCPUs (AMD EPYC).", "a stretch of the search, which is many r²SCAN relaxations and elastic bands, in our DFT code, 4 runs (85 to 253 atoms): 1,566 to 6,496 s each on 16 vCPUs (AMD EPYC).", "r²SCAN single point, in our DFT code, 2 runs (85 atoms): 18 to 19 s each on 16 vCPUs (AMD EPYC).", "r²SCAN single point, at the higher cutoff and on the finer mesh, in our DFT code, 5 runs (253 atoms): 309 to 384 s each on 16 vCPUs (AMD EPYC).", "relaxations in r²SCAN and then in HSE06, in our DFT code, 2 runs (85 atoms): 69 to 86 s each on 16 vCPUs (AMD EPYC).", "elastic bands in r²SCAN and then in HSE06, with their ends' relaxations, in our DFT code, 3 runs (85 atoms): 344 to 450 s each on 16 vCPUs (AMD EPYC).", "HSE06 single point, in our DFT code (85 atoms): 55 s on 16 vCPUs (AMD EPYC).", "r²SCAN single points that test a closed shell against spin-polarised states, in our DFT code, 3 runs (85 to 253 atoms): 54 to 647 s each on 16 vCPUs (AMD EPYC)."]}